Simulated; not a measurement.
{"formula": "Ni31Si12", "space_group": "P321", "property": "the elastic constants, and the bulk, shear and Young's moduli", "method": {"name": "small strains, starting from the crystal as relaxed in rVV10", "program": "VASP 6.6.1", "run_in": "rVV10", "as_run": ["VASP strained the relaxed crystal, in rVV10."], "in_general": "The cell is strained slightly along each independent direction, its atoms are relaxed, and the elastic constants are read from the stresses, in the ground state's own method and magnetic order. The moduli are Hill's means for a dense polycrystal at 0 K. They say how a perfect crystal gives at first, and nothing of when it yields or breaks. Our DFT code, VASP or ABINIT gives the forces and stresses, and our own scripts fit the constants to them. Outside our DFT code they also relax the atoms, and they correct VASP's stress for its cutoff."}, "notes": ["VASP strained the relaxed crystal, in rVV10."], "structure": {"cell": {"a": 6.701, "c": 12.35}, "sites": [["Ni", "1a", 0, 0, 0], ["Ni", "2c", 0, 0, 0.4029], ["Ni", "2d", "1/3", "2/3", 0.0667], ["Ni", "2d", "1/3", "2/3", 0.5729], ["Ni", "6g", 0.0345, 0.3576, 0.1949], ["Ni", "6g", 0.0375, 0.7023, 0.6978], ["Ni", "6g", 0.0616, 0.6922, 0.9036], ["Ni", "6g", 0.0794, 0.4125, 0.4048], ["Si", "2c", 0, 0, 0.2074], ["Si", "2d", "1/3", "2/3", 0.2737], ["Si", "2d", "1/3", "2/3", 0.7756], ["Si", "3e", 0.3511, 0, 0], ["Si", "3f", 0.6814, 0, 0.5]], "relaxed_in": "rVV10", "starting_structure": "a measured one from the Crystallography Open Database"}, "values": {"bulk_modulus_in_GPa": null, "shear_modulus_in_GPa": null, "Young's_modulus_in_GPa": null}, "notes_on_the_results": {"notes": ["Stiffness: no result. A strained cell's calculation didn't finish."]}, "run_times": {"this_calculation": ["The learned potential PET-OMat, finite-difference Hessian to precondition DFT's relaxation, 4 runs (43 atoms): 28 to 32 s each on 4 vCPUs (AMD EPYC), summing to 2.0 min.", "VASP, rVV10 relaxation in a fixed cell for the elastic constants, 3 runs (43 atoms, 405 k-points): from 8.0 h (6 steps) to 14 h (8 steps) on 32 vCPUs, summing to 33 h.", "VASP, rVV10 relaxation in a fixed cell for the elastic constants, unfinished (43 atoms, 405 k-points): 16 h on 32 vCPUs (AMD EPYC).", "Together these used 1548 vCPU-hours."]}}